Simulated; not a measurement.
{"defect": "Ga in place of Hf", "place": "1.7 Å into the amorphous HfO₂ from interface 1, amorphous InGa₃Zn₂O₈ under amorphous HfO₂", "stack": "amorphous HfO₂ on amorphous InGa₃Zn₂O₈", "series": ["Ga on the Hf site of amorphous HfO₂ in a stack of amorphous HfO₂ on amorphous InGa₃Zn₂O₈, by its depth at interface 1, amorphous InGa₃Zn₂O₈ under amorphous HfO₂"], "model": "The clean cell has 260 atoms and is 11.0 × 11.0 Å in the plane. It repeats 14 Å of amorphous InGa₃Zn₂O₈ and 12 Å of amorphous HfO₂, with no vacuum. The periodic stack has 14 Å of amorphous InGa₃Zn₂O₈ and 12 Å of amorphous HfO₂, with two abrupt interfaces and no hydrogen. Both glasses were melted and quenched together, with walls to keep their cations from mixing, on the learned potential NEP89, and then annealed on the learned potential PET-MAD, while a restraint kept the layers from polarising along the normal. This one was chosen from 8 that r²SCAN relaxed, by their energies, gaps, built-in fields and odd coordinations. It was quenched as InGaZnO₄, and Ga then replaced half of the In, evenly in depth and on the sites with fewer neighbours. r²SCAN aged it by keeping whichever of 601 local disturbances lowered it, and relaxed its atoms and its period at a fixed area. The glass rearranged on that replacement, with atoms moving by up to 2.3 Å, so a site may have other neighbours than in the InGaZnO₄ stack. It is one model of many possible local structures.", "method": "Plane-wave PAW DFT in our DFT code, with waves that fade out about a cutoff of 510 eV and end at 561, the one k-point (¼, ¼, ¼) and 0.01 eV of Gaussian smearing. The meta-GGA r²SCAN and the screened hybrid HSE06 each relaxed all the atoms, at a fixed lattice. The learned potential PET-MAD, which knows no charge, relaxed 40 starts near this site and proposed 11 forms. Rough neutral single points, and then the relaxed states' orbitals, suggested which charges could be stable with the Fermi level between about 0.0 and 4.5 eV on HSE06's scale below. No charge past ±4 was tried, nor past ±2 in a cell that differs from the clean one only by an O atom or an added H. r²SCAN relaxed the likeliest forms, and some that were built by rule, with the charge 0 or −1. In each charge that it held, it also relaxed any new form among the lowest two that another learned potential found from those forms and 32 or more distortions. That search had two rounds, whose starts and forms are counted together, repeats included. The second had more and other distortions, and handed up to twice as many forms to r²SCAN. HSE06 relaxed the lowest of them and further starts, with the charge +1, 0 or −1. Each charge's lowest state was then solved again, in every functional, with a free spin and a search for lower electronic states. A charge counts only if it stays at the defect. Its periodic images are removed by this study's own solution of Komsa and Pasquarello's model, with a Gaussian charge and a fitted dipole between layers of calculated permittivity, lined up at the far atoms. As a check, HSE06 relaxed each state again in a cell of twice the area, without that search. A layer's band edges are calculated apart, in the same functional on a k-mesh, and lined up by the potential at its inner atoms. They are the bulk material's, and lack a thin layer's confinement, though a monolayer's are those of the lone sheet. A crystal's have r²SCAN's shift from spin–orbit coupling, which nothing else has, and a glass's lie in the tails of its bands. No energy has vibrations or temperature.", "known_errors": "Against 10 measured levels of dangling bonds at Si and SiC under SiO₂, HSE06 was 0.58 eV off on average (28% of the gap). That failed our check, as it did no better between like cases than predicting no change. On Si its +1/0 levels were on average 0.31 eV too low (28%), and its 0/−1 levels 0.13 eV too high (12%). On SiC those of a C adatom over a second-layer C, which may not be the measured centre, were 2.01 eV too high (62%). Against 46 measured levels of main-group defects in bulk crystals, placed in the middle of such stacks' channels, HSE06 gave a value for 43, and was 0.13 eV off on average (7% of the gap). That missed our marks, but beat predicting no change between like cases. Against 24 measured levels of transition metals placed likewise, HSE06 was 0.18 eV off on average (13% of the gap). That passed our check. Against 9 measured levels in insulators, which are less surely assigned, HSE06 gave a value for 7, and was 0.54 eV off on average (8% of the insulator's calculated gap), mostly too low. That missed our marks, but beat predicting no change between like cases. Against 36 measured valence offsets at insulators, HSE06 was 0.73 eV off on average (36% of their size), mostly too low. That missed our marks, but beat predicting no change between like cases. HSE06's isotropic hyperfine couplings were a median of 22% from 9 measured ones. That missed our marks, but beat predicting no change between like cases. A 4×4 k-mesh moved r²SCAN's formation energies of seven defects by up to 0.03 eV (about 1%) in a stack on Si that is 12 Å wide, and a Si vacancy's by 0.18 eV (about 5%) in one of 11 Å. The search for forms had one round unless the method says two, and it can miss a lower one, above all in a glass. After one round, a harder search put some charge over 0.1 eV lower in r²SCAN in 18 of 70 random defects, by 0.55 eV on average (19% of those formation energies) and up to 1.3. After two, a third round did so in 8 of 50 others, by 0.47 eV on average (23% of those formation energies) and up to 1.0. A state with fewer than two unpaired electrons had our DFT code's light search for lower electronic states, and its standard one lowered none of 180 such states. In 139 defects, VASP's r²SCAN levels on the same structures differed by 0.02 eV on average (0.8% of the first layer's HSE06 gap).", "notes": ["The defect may have further levels in its own layer's wider gap, since a charge whose orbital lies in the bands of amorphous InGa₃Zn₂O₈ can't be kept on it here.", "A level within about 1 eV of an edge of amorphous HfO₂ may be that of a carrier which the glass traps by itself, beside the defect.", "In HSE06 the valence band of amorphous HfO₂ reaches into the gap of amorphous InGa₃Zn₂O₈, to 0.55 eV, so a level or a Fermi level under that lies in that band."], "conventions": "Edges, levels and orbitals count from each functional's own valence edge of amorphous InGa₃Zn₂O₈, where that layer comes nearest to the defect. A formation energy has the Fermi level there, and exchanges atoms with α-Ga and hcp Hf. A solid element has its r²SCAN structure, a dense k-mesh, and no spin unless it's Cr, Mn, Fe, Co or Ni. A hybrid's energy for a metal is a doubtful zero, as the program often warned there of an unstable state, and its search lowered Co and Ni by 0.1 to 0.3 eV an atom. Atoms keep their numbers in the clean stack. The near atoms' places count from the defect's centre, with z across the layers. Each is at its periodic image nearest that, so a bond may cross the cell's edge. An IAO charge is an atom's charge in our DFT code's intrinsic atomic orbitals. A distortion includes any shift of whole layers against each other, which so small a cell can exaggerate.", "the_site_in_the_clean_stack_in_HSE06": {"atoms": [{"atom": "Hf174", "bonds_angstrom": ["O 1.977", "O 2.006", "O 2.016", "O 2.018", "O 2.129"], "iao_charge": 1.57}]}, "band_edges_eV": {"HSE06": {"amorphous InGa₃Zn₂O₈": {"valence": 0.0, "conduction": 2.86}, "amorphous HfO₂": {"valence": 0.55, "conduction": 6.1}}, "HISS": {"amorphous InGa₃Zn₂O₈": {"valence": 0.0, "conduction": 3.81}, "amorphous HfO₂": {"valence": 0.59, "conduction": 6.94}}, "TASK": {"amorphous InGa₃Zn₂O₈": {"valence": 0.0, "conduction": 2.71}, "amorphous HfO₂": {"valence": 0.41, "conduction": 5.73}}, "r²SCAN": {"amorphous InGa₃Zn₂O₈": {"valence": 0.0, "conduction": 1.71}, "amorphous HfO₂": {"valence": 0.44, "conduction": 4.88}}}, "lowest held charges as the Fermi level rises through the gap of amorphous InGa₃Zn₂O₈": {"HSE06": ["0", "−1"], "HISS": ["0", "−1"], "TASK": ["0", "−1"], "r²SCAN": ["−1"]}, "charge_transition_levels": [{"charges": "0/−1", "eV": {"HSE06": 1.05, "HISS": 1.6, "TASK": 0.32}, "against amorphous InGa₃Zn₂O₈": {"in the gap": ["HSE06", "HISS", "TASK"]}, "in_HSE06": {"both_charges_can_be_the_lowest": true, "mass_weighted_distortion_angstrom_root_u": 5.4, "that without the shift of the whole amorphous InGa₃Zn₂O₈ against the rest": 4.8, "note": "The two charges differ in their bonds, so the distortion and any relaxation energy include that rebonding, which may have a barrier.", "from the edges of amorphous InGa₃Zn₂O₈, eV": {"over_valence": 1.05, "under_conduction": 1.81}, "from the edges of amorphous HfO₂, eV": {"over_valence": 0.5, "under_conduction": 5.06}, "at the fixed atoms of charge 0": {"vertical_level_eV": 2.35, "relaxation_energy_eV": 1.31}, "eV in a cell of twice the area": 1.1}}], "charge_states": [{"charge": "0", "formation_energy_eV": {"HSE06": 6.95, "HISS": 7.27}, "in_HSE06": {"net_spin_moment_mu_B": 1, "atoms": [{"atom": "Ga261", "bonds_angstrom": {"O201": 1.843, "O117": 1.861, "O210": 1.881, "O130": 1.882}, "bond_angles_degrees": [89.7, 108.2, 108.3, 108.4, 116.1, 122.3], "iao_charge": 1.07}, {"atom": "O257", "bonds_angstrom": {"Ga11": 1.882, "Zn51": 1.883}, "bond_angles_degrees": [121.5], "iao_charge": -0.58, "iao_charge_in_the_clean_stack": -0.98}], "new_bonds_angstrom": {"O117–Ga261": 1.86, "O130–Ga261": 1.88, "O201–Ga261": 1.84, "O210–Ga261": 1.88}, "largest_move_of_a_host_atom_angstrom": {"within 5 Å": 0.27, "beyond": 0.11}, "hirshfeld_spins": {"O257": 0.77}, "hyperfine_couplings_MHz": [{"atom": "O257", "isotope": "O-17", "isotropic": -47.1, "principal_values": [-299.1, 77.9, 79.8]}, {"atom": "Ga11", "isotope": "Ga-69", "isotropic": -115.6, "principal_values": [-118.9, -115.7, -112.3]}, {"atom": "O191", "isotope": "O-17", "isotropic": -7.3, "principal_values": [-48.2, 12.8, 13.4]}, {"atom": "Zn51", "isotope": "Zn-67", "isotropic": -30.1, "principal_values": [-35.2, -28.9, -26.1]}], "localised_orbitals": [{"eV": 1.93, "spin": "down", "filling": 0.0, "share_on_the_near_atoms": 0.8, "largest_shares": {"O257": 0.72}}], "included_correction_for_periodic_images_eV": -0.01, "near_atoms_angstrom": {"Ga261": [0.0, 0.0, 0.0], "O201": [-0.33, -0.02, 1.81], "O117": [1.53, 1.01, 0.3], "O210": [0.07, -1.78, -0.61], "O130": [-1.29, 1.11, -0.82], "O257": [0.68, 0.13, -2.45], "Ga11": [-1.02, 0.91, -2.62], "O89": [-2.68, -1.6, 0.16], "Hf164": [1.12, 1.57, 2.5], "Hf173": [-1.09, -2.95, 0.73], "Hf178": [3.32, 0.09, 0.45], "O137": [2.82, -1.89, 0.01], "O139": [0.22, -2.82, 2.27], "O88": [2.74, 0.24, 2.4], "Hf167": [-0.44, -1.21, 3.49], "Hf143": [-2.45, 2.82, -0.56], "Hf161": [1.74, -3.14, -1.24], "Zn51": [1.61, -0.56, -3.94]}}, "change of HSE06's formation energy in a cell of twice the area, eV": -0.02}, {"charge": "−1", "formation_energy_eV": {"HSE06": 8.0, "HISS": 8.87, "r²SCAN": 7.2}, "in_HSE06": {"net_spin_moment_mu_B": 0, "atoms": [{"atom": "Ga261", "bonds_angstrom": {"O117": 1.887, "O210": 1.904, "O130": 1.919, "O201": 1.964, "O257": 2.088}, "iao_charge": 1.08}], "new_bonds_angstrom": {"O117–Ga261": 1.89, "O130–Ga261": 1.92, "O201–Ga261": 1.96, "O210–Ga261": 1.9, "O257–Ga261": 2.09}, "largest_move_of_a_host_atom_angstrom": {"within 5 Å": 0.16, "beyond": 0.09}, "included_correction_for_periodic_images_eV": 0.07, "near_atoms_angstrom": {"Ga261": [0.13, -0.04, -0.25], "O201": [-0.22, -0.1, 1.68], "O130": [-1.29, 1.12, -0.84], "O117": [1.6, 1.02, 0.28], "O210": [0.09, -1.91, -0.58], "O257": [0.63, 0.07, -2.27], "Ga11": [-0.89, 0.93, -2.66], "Hf164": [1.11, 1.54, 2.4], "O89": [-2.69, -1.62, 0.17], "Hf173": [-1.07, -2.97, 0.74], "Hf178": [3.36, 0.07, 0.45], "O137": [2.82, -1.91, 0.02], "Hf167": [-0.4, -1.19, 3.43], "O88": [2.76, 0.22, 2.39], "O139": [0.25, -2.85, 2.28], "Hf143": [-2.43, 2.78, -0.59], "Hf161": [1.73, -3.17, -1.22]}}, "change of HSE06's formation energy in a cell of twice the area, eV": 0.03, "higher_forms_without_the_electronic_search": {"HSE06": [{"eV_higher": 0.08, "net_spin_moment_mu_B": 0, "new_bonds_angstrom": {"In28–O257": 2.2, "O117–Ga261": 1.87, "O130–Ga261": 1.86, "O201–Ga261": 1.84, "O210–Ga261": 1.86}, "broken_bonds_angstrom": {"Ga2–O195": 2.55, "In28–O132": 2.66}}], "r²SCAN": [{"eV_higher": 0.14, "net_spin_moment_mu_B": 0, "new_bonds_angstrom": {"In28–O257": 2.23, "O117–Ga261": 1.88, "O130–Ga261": 1.86, "O201–Ga261": 1.84, "O210–Ga261": 1.86}, "broken_bonds_angstrom": {"Ga2–O91": 2.57, "Ga2–O195": 2.52, "In28–O90": 3.45, "In28–O132": 2.6}}, {"eV_higher": 0.21, "net_spin_moment_mu_B": 0, "new_bonds_angstrom": {"In26–O257": 2.3, "O117–Ga261": 1.86, "O130–Ga261": 1.86, "O201–Ga261": 1.84, "O210–Ga261": 1.88}, "broken_bonds_angstrom": {"In26–O211": 3.18}}, {"eV_higher": 0.32, "net_spin_moment_mu_B": 0, "new_bonds_angstrom": {"Zn60–O213": 2.01, "O64–Hf173": 2.15, "O89–Ga261": 1.88, "O130–Ga261": 1.82, "O136–Hf147": 2.41, "Hf161–O257": 2.24, "O201–Ga261": 1.81, "O210–Ga261": 1.86}, "broken_bonds_angstrom": {"O64–Hf180": 2.89, "O89–Hf173": 2.86, "O109–Hf147": 3.14, "Hf161–O213": 3.19, "Hf161–O229": 2.97}}]}}], "to_add_to_HSE06's_formation_energies_eV": {"with Hf from amorphous HfO₂ that is in equilibrium with the element O": -10.39}, "charges_tried_and_not_held": {"HSE06": {"+1": "the charge or a change of bonds went elsewhere in the stack"}, "r²SCAN": {"0": "a hole lay in the stack's own filled states, wholly or in part"}}, "agreement_of_the_functionals": {"formation_energies_of_one_sign": "2 of 2"}, "run_times": ["r²SCAN relaxation in our DFT code, 10 runs (260 atoms): 148 to 1,893 s each on 16 vCPUs (AMD EPYC, AMD EPYC 9R45, Intel Xeon, Intel Xeon 6975P-C, Intel Xeon Platinum 8488C).", "search of the defect's forms with the learned potential PET-MAD, 2 runs (260 atoms): 188 to 255 s each on 16 vCPUs (AMD EPYC).", "r²SCAN single point with a search for lower states in our DFT code, 2 runs (260 atoms): 201 to 300 s each on 32 vCPUs (AMD EPYC, Intel Xeon).", "r²SCAN rough single points on the proposed forms in our DFT code, 4 runs (260 atoms): 71 to 313 s each on 16 vCPUs (AMD EPYC).", "relaxations with a learned potential, and not DFT, 2 runs (260 atoms): 8 to 14 s each on one shared H100.", "HSE06 relaxation in our DFT code, 5 runs (260 atoms): 405 to 3,012 s each on 32 vCPUs (AMD EPYC, Intel Xeon).", "HSE06 single point with a search for lower states in our DFT code, 4 runs (260 atoms): 1,134 to 2,281 s each on 32 vCPUs (AMD EPYC).", "HISS single point with a search for lower states in our DFT code, 3 runs (260 atoms): 1,857 to 3,025 s each on 32 vCPUs (Intel Xeon).", "TASK single point with a search for lower states in our DFT code, 3 runs (260 atoms): 219 to 367 s each on 32 vCPUs (AMD EPYC).", "HSE06 relaxation in our DFT code (520 atoms): 54 s on one H200.", "HSE06 relaxation in our DFT code, 2 runs (520 atoms): 60 to 162 s each on one H100."]}